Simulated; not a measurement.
{"formula": "MgCoCl4", "space_group": "P2/m", "property": "magnetic ordering temperature, exchange couplings and magnons", "method": {"name": "r²SCAN+U+rVV10 (U = 2.3 eV on Co) fit to collinear orders' energies, with a classical Monte Carlo", "program": "The DFT code and UppASD 6.0.2", "known_error": "On oxides and fluorides with a U it was mostly too low, and came within a quarter of the measured ordering temperature for 7 of 9 in our first test but only 1 of 11 in a second, where it gave 0.1 to 2 times the measured one, and it was far too high for a ferromagnetic iodide."}, "notes": ["The couplings are from the energies of collinear orders, with the relaxed crystal held. 18 runs were made, in cells of up to 24 atoms. The k-meshes have 16 to 36 points.", "The Curie–Weiss temperature is much rougher than an ordering temperature, and can have the wrong sign where couplings compete.", "A coupling's neighbours are the number of such pairs that an atom of its first site has, on average.", "With the same couplings, quantum spins S would have mean-field and Curie–Weiss temperatures (S + 1)/S times as large as these classical ones.", "With a U the couplings and magnons may still be too strong. Classical spins order too low, which can hide that in the temperature.", "The remaining notes are on the crystal's structure and ground state.", "In our tests on five chlorides and bromides, the gap in r²SCAN with a U was up to 1.5 eV too narrow.", "r²SCAN+U+rVV10 can choose the wrong magnetic order, or give one to a crystal that really has none."], "caution": "Some of these results are doubtful; see the notes after them.", "structure": {"cell": {"a": 6.207, "b": 3.588, "c": 5.776, "beta": 89.94}, "sites": [["Mg", "1a", 0, 0, 0], ["Co", "1e", 0.5, 0.5, 0], ["Cl", "2m", 0.3373, 0, 0.232], ["Cl", "2n", 0.1702, 0.5, 0.764]], "relaxed_in": "r²SCAN+U+rVV10 (U = 2.3 eV on Co)", "starting_structure": "a calculated one from the Alexandria database"}, "values": {"neel_temperature_K": 4.0, "mean_field_temperature_K": 13, "curie_weiss_temperature_K": 3.6, "model_keeps_the_order": true, "magnon_bandwidth_meV": 4.7, "fastest_magnon_speed_km_per_s": 0.74, "mean_spins_with_what_they_induce_μB": {"Co": 3.0}, "chief_couplings": [{"pair": "Co–Co", "distance_Å": 3.59, "neighbours": 2, "spins": "parallel", "J_meV": 1.48}, {"pair": "Co–Co", "distance_Å": 7.17, "neighbours": 2, "spins": "parallel", "J_meV": -0.42}, {"pair": "Co–Co", "distance_Å": 7.17, "neighbours": 4, "spins": "opposed", "J_meV": -0.3}]}, "ground_state": {"method": "r²SCAN+U+rVV10", "program": "dft", "energy_above_hull_meV_per_atom": 3, "magnetic_order": "antiferromagnetic"}, "notes_on_the_results": {"notes": ["They are fitted to E = −Σ J e·e over pairs of unit vectors, so a positive J favours parallel spins. There are 6 couplings, out to 7.2 Å, which take in those of longer bonds. Of the couplings, 3 are too small to tell from none, and taken as none. The fit misses the energies by 0.16 meV per spin, where those energies span 4.3 meV per spin. So large a misfit could hide weak couplings that matter, so the results are rough.", "All of one atom's couplings add up to: Co +3.31 meV. In such a sum each counts as positive where it favours this order. In the model, parallel spins lie 1.2 meV per spin above this order, with the structure held.", "In the model this order is stable against every small turn, so no spiral, canting or other order lies lower.", "In one direction its order has next to no stiffness, since its layers or chains are hardly coupled or since couplings cancel, and a lone layer or chain of such spins never quite orders. So the Monte Carlo's figure is only an estimate: the temperature at which the order spreads across the finite sample that was simulated, or across one of its layers. Whether and where the real crystal orders would depend on its anisotropy and on quantum fluctuations, which are left out.", "The magnons are from linear spin-wave theory without anisotropy. The long waves' speed in the slowest direction couldn't be settled."]}, "run_times": {"this_property": ["r²SCAN+U+rVV10 single point, 14 runs (12 atoms, spin-polarised): from 17 s to 33 s (both of those: 32 k-points) on 4 vCPUs (Intel Xeon), summing to 6.6 min.", "r²SCAN+U+rVV10 single point, 4 runs (24 atoms, 16 k-points, spin-polarised): 13 to 16 s each on 16 vCPUs (Intel Xeon), summing to 58 s.", "UppASD, classical Heisenberg Monte Carlo temperature scan with the model's ground state and spin waves (2 spins and 8 couplings per cell, supercells of some thousands of spins): 30 s on 16 vCPUs (AMD EPYC).", "Together these used 50 vCPU-minutes."]}}